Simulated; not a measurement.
{"formula": "Hf5Sb3", "space_group": "Pnma", "property": "orbital make-up of the electronic states", "method": {"name": "r²SCAN, with Löwdin's projections of the states", "program": "our DFT code", "known_error": "In our tests on 61 crystals, our DFT code and VASP agreed within 0.05 eV on a centre and 1 point on a share nine times in ten, but another choice of orbitals often changes a share by 10 to 60% of itself, and typically moves a centre by 0.1 eV, or by 0.3 for an early metal's d and 0.7 for a metal's p."}, "notes": ["Our DFT code projects the states on free atoms' orbitals, made orthogonal by Löwdin's method, and our own script averages over energy, so counts and shares are approximate.", "A shell's centre is the mean energy of the middle 80% of its filled states, over all its element's atoms, and its marks are the means around their 10% and 90% points. Its count includes its share of the bonds, so a formally empty shell has one too.", "Energies are from the Fermi level, and states are counted down to −17 eV. A shell may have gaps between its marks, so its centre is a mean and needn't be a level. Weight in a distant band can pull a mark far out, and the centre too.", "Densities of states are of both spins, and are converged to about 5%, except beside narrow peaks and in dips. Those at the Fermi level are averaged over about 0.1 eV, so beside a steep edge they take in its tail.", "The rest of the states lies in shells that aren't named, such as most elements' outer s, or in no orbital, as between the atoms. Most metals' empty p shells aren't projected on, so their neighbours' counts and shares take in part of that weight.", "These states are calculated without spin–orbit coupling, which would split Hf 5d and Sb 5p.", "The remaining notes are on the crystal's structure and ground state.", "A real form can lie above another if it is made at high pressure or temperature. DFT can also misrank two forms, as r²SCAN puts rutile above anatase, and hcp Co above bcc."], "caution": "The crystal's structure or ground state is in some doubt; see the notes after the results.", "values": {"filled_shells": {"Hf 5d": {"electrons_per_atom": 3.2, "centre_eV": -2.35, "lower_mark_eV": -6.7, "upper_mark_eV": -0.4}, "Sb 5s": {"electrons_per_atom": 1.4, "centre_eV": -10.74, "lower_mark_eV": -11.7, "upper_mark_eV": -8.2}, "Sb 5p": {"electrons_per_atom": 3.6, "centre_eV": -4.14, "lower_mark_eV": -6.1, "upper_mark_eV": -2.3}}, "states_at_the_fermi_level_per_eV_per_atom": 0.63, "mean_states_per_eV_per_atom_in_ranges_from_the_fermi_level": {"−1.5 to 0 eV": 0.62, "−0.3 to 0 eV": 0.63, "0 to 0.3 eV": 0.65, "0 to 1.5 eV": 0.67}, "shares_at_the_fermi_level_percent": {"Hf 5d": 84, "Sb 5p": 8, "Sb 5s": 1, "the rest": 8}, "states_at_the_fermi_level_per_eV_per_atom_of_its_element": {"Hf 5d": 0.84, "Sb 5s": 0.012, "Sb 5p": 0.13}}, "structure": {"cell": {"a": 7.416, "b": 8.773, "c": 10.772}, "sites": [["Hf", "4c", 0.028, 0.25, 0.0113], ["Hf", "4c", 0.1956, 0.25, 0.2765], ["Hf", "4c", 0.363, 0.25, 0.7853], ["Hf", "8d", 0.1977, 0.0569, 0.5621], ["Sb", "4c", 0.4197, 0.25, 0.045], ["Sb", "8d", 0.0754, 0.0087, 0.826]], "relaxed_in": "r²SCAN", "starting_structure": "a calculated one from the Materials Project"}, "ground_state": {"method": "r²SCAN", "program": "our DFT code", "energy_above_hull_meV_per_atom": 20, "magnetic_order": "none"}, "notes_on_the_results": {"notes": ["Within 1.5 eV of the Fermi level the density of states, per eV and atom and averaged over about 0.1 eV, is highest (0.84) at +1.20 eV. Within 1.5 eV of the Fermi level it is lowest (0.47) at −0.30 eV.", "The remaining notes are on the crystal's structure and ground state.", "The crystal lies 20 meV per atom above another structure of this formula, one built by analogy with a form of Hf₅Si₂Sb, in space group I4/mcm."]}, "run_times": {"this_property": ["Our DFT code, r²SCAN single point with density of states (32 atoms, 80 k-points, 432-point k-mesh for the density of states): 6.3 min on 16 vCPUs (AMD EPYC)."]}}